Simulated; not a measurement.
{"formula": "BaCuTe2O7", "space_group": "Ama2", "property": "thermal expansion", "method": {"name": "the quasi-harmonic approximation to first order (Grüneisen's relation), by finite displacements in r²SCAN", "program": "The DFT code for the forces and stresses, with our own scripts for the phonons and their sums", "known_error": "In our test of r²SCAN on 31 insulators without moments, mostly simple and all bonded in three dimensions, the mean coefficient near 300 K was typically 9% from the measured one, and nine in ten were within 20%, while the seven whose axes were compared, all uniaxial, were typically 1 × 10⁻⁶/K off along an axis and 4 at worst, which a crystal that expands more may exceed."}, "notes": ["The phonons are frozen waves at one special wavevector, in a supercell of 88 atoms, with the crystal pulled and pushed by up to 0.8%.", "The modes and the stiffness are kept as at 0 K, so above 300 K a real crystal's coefficient usually rises further than these do.", "The full quasi-harmonic approximation, which lets the crystal soften as it swells and here, as a simplification, takes each frequency as a straight line in the strain, tends to overshoot in insulators.", "The listed modes are at the volume of 0 K, and their Grüneisen parameters are for pressure from all sides. A single mode's is less sure than a group's, above all at a low frequency.", "Left out are defects, melting and other changes of phase, and any anharmonicity beyond the modes' shift with strain.", "The spins are held in their order of 0 K at every temperature, so the change of volume as that order is lost, as in Invar, is left out too, as is their heat capacity.", "Heat's excitation of an ion's low-lying d or f levels isn't calculated, so where such levels are unequally filled the axes can be far off.", "A mean coefficient is over the directions, and at one temperature unless a range is named. The bulk moduli are Reuss's bound. Those at 0 and 300 K are the static lattice's at those temperatures' volumes, so they have only the softening that comes from swelling. The modes are grouped by frequency, and their Grüneisen parameters are weighted by heat capacity. Those, the thermal pressures and any compliances are at the volume of 0 K with zero-point motion, and the mean coefficient is the thermal pressure over three times the modulus there.", "Wavevectors q are in the reciprocal axes of the conventional cell.", "The values leave out spin–orbit coupling.", "The remaining notes are on the crystal's structure and ground state.", "r²SCAN can choose the wrong magnetic order, or give one to a crystal that really has none."], "caution": "Some of these results are doubtful; see the notes after them.", "values": {"mean_linear_expansion_at_300_K_1e-6_per_K": 9.9, "expansion_by_axis_at_300_K_1e-6_per_K": {"a": 5.3, "b": 15.4, "c": 9.1}, "thermal_pressure_by_axis_at_300_K_MPa_per_K": {"a": 2.7, "b": 2.0, "c": 3.1}, "compliances_at_0_K_per_TPa": {"S11": 4.87, "S22": 12.5, "S33": 4.26, "S12": -2.67, "S13": -0.86, "S23": -0.81}, "mean_linear_expansion_by_temperature_1e-6_per_K": {"100 K": 5.6, "200 K": 8.5, "300 K": 9.9, "400 K": 10.6, "500 K": 11.0, "700 K": 11.4, "1000 K": 11.6, "1300 K": null}, "mean_linear_expansion_from_300_to_1000_K_1e-6_per_K": 11.2, "fully_quasi_harmonic_expansion_at_300_K_1e-6_per_K": 10.3, "mean_gruneisen_parameter_at_300_K": 1.01, "mean_frequency_by_third_of_the_modes_cm-1": {"lowest": 117, "middle": 313, "highest": 591}, "gruneisen_parameter_by_third_of_the_modes": {"lowest": 1.4, "middle": 0.8, "highest": 0.7}, "part_of_mean_expansion_by_third_of_the_modes_1e-6_per_K": {"lowest": 5.6, "middle": 2.8, "highest": 1.5}, "thermal_pressure_at_300_K_MPa_per_K": 2.3, "zero_point_swelling_percent_of_volume": 0.71, "volume_at_300_K_Å3_per_atom": 14.25, "density_at_300_K_g_per_cm3": 6.02, "static_bulk_modulus_GPa": 80, "bulk_modulus_at_0_K_GPa": 77, "bulk_modulus_at_300_K_GPa": 75, "heat_capacity_at_constant_pressure_at_300_K_J_per_K_mol_atoms": 19.6, "specific_heat_at_300_K_J_per_g_K": 0.38, "calculated_wavevectors": [{"at": "q = (1/4, 0, 0)", "modes_as_cm-1_and_gruneisen_parameter": [[40, 0.8], [47, 1.2], [70, 1.2], [80, 1.7], [83, 2.0], [84, 2.0], [92, 2.3], [99, 2.2], [100, 1.4], [104, 2.1], [116, 1.6], [117, 1.1], [120, 1.4], [127, 1.0], [129, 1.6], [133, 1.0], [147, 1.3], [162, 0.5], [167, 0.9], [180, 0.74], [182, 0.87], [192, 1.33], [193, 0.69], [220, 0.88], [229, 0.87], [237, 0.71], [243, 1.14], [260, 0.98], [266, 0.79], [278, 0.74], [294, 0.66], [298, 0.64], [298, 0.64], [316, 0.79], [335, 0.83], [350, 0.73], [357, 0.78], [364, 0.94], [372, 0.68], [373, 0.91], [386, 0.8], [396, 0.71], [406, 0.78], [408, 0.77], [430, 0.66], [435, 0.74], [438, 0.66], [444, 0.63], [471, 0.66], [474, 0.67], [497, 0.57], [519, 0.52], [574, 0.76], [577, 0.76], [590, 0.86], [596, 0.56], [609, 0.56], [632, 0.86], [656, 0.78], [657, 0.76], [700, 0.57], [714, 0.63], [716, 0.62], [748, 0.56], [764, 0.54], [764, 0.51]]}]}, "measured": ["Measured: volume 13.85 Å³/atom (diffraction)."], "structure": {"cell": {"a": 5.492, "b": 15.6, "c": 7.226}, "sites": [["Ba", "4b", 0.25, 0.2094, 0], ["Cu", "4b", 0.25, 0.1317, 0.4908], ["Te", "4b", 0.25, 0.4224, 0.7407], ["Te", "4b", 0.25, 0.4289, 0.2448], ["O", "4a", 0, 0, 0.1331], ["O", "4b", 0.25, 0.3665, 0.4991], ["O", "4b", 0.25, 0.4811, 0.9738], ["O", "8c", 0.0023, 0.3435, 0.8109], ["O", "8c", 0.0073, 0.1449, 0.6879]], "relaxed_in": "r²SCAN", "starting_structure": "a measured one from the Crystallography Open Database"}, "ground_state": {"method": "r²SCAN", "program": "dft", "energy_above_hull_meV_per_atom": 0, "magnetic_order": "antiferromagnetic"}, "notes_on_the_results": {"notes": ["As a check, a set that samples the zone more coarsely (one special wavevector, in a supercell of 44 atoms) gives a mean coefficient of 9.8 × 10⁻⁶/K and a mean Grüneisen parameter of 1.00, both at 300 K. Along an axis the two sets' coefficients differ by up to 1.4 × 10⁻⁶/K. Both sets were chosen by the learned potential PET-OMat, which gives 15.3 × 10⁻⁶/K for the mean coefficient at 300 K, on a structure that the potential relaxed and DFT didn't.", "By 1300 K its length along an axis has changed by over 1.7%, beyond which this first-order theory isn't trusted. At face value, and if the crystal stays solid, its mean coefficient is 11.7 × 10⁻⁶/K at 1300 K, which isn't counted as a result.", "In the coarser set of wavevectors, the Grüneisen parameters of the groups of modes differ by up to 0.05, and their mean frequencies by up to 7%.", "No mode at these wavevectors has a negative Grüneisen parameter.", "In DFT the crystal has no imaginary mode at the wavevectors that were calculated for these numbers, near the volume that zero-point motion gives it. It is stable throughout the zone in the learned potential PET-OMat, on a structure that the potential relaxed and DFT didn't.", "A separate calculation of its harmonic spectrum, by frozen waves, found no imaginary mode at its own wavevectors.", "The remaining notes are on the crystal's structure and ground state.", "Without a U, the gap in r²SCAN of a compound with moments on an open d shell can be several times too narrow."]}, "run_times": {"this_property": ["The learned potential PET-OMat, relaxation, and quasi-harmonic phonons in supercells (22-atom unit cell): 5.3 min on 4 vCPUs (AMD EPYC).", "r²SCAN single point, 482 runs (spin-polarised): from 27 s (44 atoms, 48 k-points) to 4.3 min (88 atoms, 24 k-points, 534 eV cutoff) on 16 vCPUs, summing to 16 h.", "Together these used 250 vCPU-hours."]}}